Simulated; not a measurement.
{"formula": "ScCo3Ge2", "space_group": "C2/m", "property": "band gap", "method": {"name": "HSE06, without phonons or spin–orbit coupling", "program": "dft", "known_error": "In our tests HSE06 closed several narrow gaps, of up to 0.3 eV, and an optical one of 0.75 eV. A zero can also be false where the real crystal has a lower symmetry."}, "notes": ["The remaining notes are on the crystal's structure and ground state.", "r²SCAN puts the magnetic metals Cr, Fe and Co too low in energy beside many of their compounds, so one that has been made can seem unstable, most of all where that element is among its competing phases.", "r²SCAN can give a metal moments that are too large, or that the real one lacks, and can choose the wrong order."], "structure": {"cell": {"a": 15.283, "b": 3.872, "c": 8.884, "beta": 106.52}, "sites": [["Sc", "2a", 0, 0, 0], ["Sc", "4i", 0.1635, 0, 0.7176], ["Co", "2d", 0, 0.5, 0.5], ["Co", "4i", 0.0385, 0, 0.3679], ["Co", "4i", 0.2058, 0, 0.394], ["Co", "4i", 0.3191, 0, 0.0225], ["Co", "4i", 0.384, 0, 0.8081], ["Ge", "4i", 0.1977, 0, 0.1325], ["Ge", "4i", 0.3537, 0, 0.5321], ["Ge", "4i", 0.4598, 0, 0.2104]], "relaxed_in": "r²SCAN", "starting_structure": "a calculated one from the Alexandria database"}, "values": {"band_gap_eV": 0.0}, "ground_state": {"method": "r²SCAN", "program": "dft", "energy_above_hull_meV_per_atom": 59, "band_gap_eV": 0.0, "magnetic_order": "antiferromagnetic"}, "run_times": {"this_property": ["HSE06 single point with band energies (36 atoms, 12 k-points, bands at 11 k-points, spin-polarised): 5.4 min on 32 vCPUs (Intel Xeon).", "HSE06 single point (36 atoms, 12 k-points, spin-polarised): 2.8 min on 16 vCPUs (Intel Xeon).", "Together these used 3.6 vCPU-hours."]}}